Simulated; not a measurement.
{"formula": "CaF2", "space_group": "Fm-3m", "property": "a dopant's or impurity's charge states, levels and formation energy", "of": {"defect": "Ta on Ca's site"}, "series": ["Guests on Ca's site in CaF2 (Fm-3m)", "Ta on Ca's site in different crystals"], "results": {"r²SCAN": {"method": {"name": "r²SCAN supercell at one k-point, searched from several starting structures in PBEsol, corrected for its size, and set against HSE06's band edges", "program": "VASP 6.6.1 for the supercells and the alignment of the band edges, and our DFT code for the host's permittivities, gap in HSE06 and competing phases, with our own scripts for the search, the relaxations and the size correction", "known_error": "As it's run here, against 33 measured levels of 4d and 5d metals on a site (21 in Si or Ge), this method was 0.18 eV off on average, or 14% of the gap (35% at worst), and mostly too high, where guessing mid-gap is 26% off. Any that it didn't find in the gap (5) count as at its edge. That passed our mark. The tests of the method as it's run here weren't blind: the calculation, and our rules for which values count, were refined after results on those cases had been seen, though nothing was fitted to them. Formation energies were checked only for 8 interstitial 3d metals in Si, and were 0.43 eV (16%) from measured ones on average, and mostly too low.", "formation_energies": "They are VASP's, and aren't shifted to our DFT code's, since no repeat in that code gave one. Only one of the host's elements is set by our DFT code's formation energy of the host. VASP's PAW files here are lighter, and on 247 binary compounds such files' formation energies differed from our DFT code's by 2% on average, but by up to 0.6 eV an ion in oxides."}, "values": {"stable_charges": null, "transition_levels": null, "formation_energy_with_fermi_level_at_valence_band_top_eV": null, "formation_energy_with_fermi_level_in_mid_gap_eV": null}}, "HSE06": {"method": {"name": "HSE06 supercell at one k-point, with the atoms relaxed from where r²SCAN left them after a search in PBEsol, and also from where the other hybrid did, and corrected for its size", "program": "Our DFT code, after the semilocal runs in VASP 6.6.1, with our own scripts for the search, the relaxations and the size correction", "known_error": "As it's run here, against 33 measured levels of 4d and 5d metals on a site (21 in Si or Ge), this method was 0.12 eV off on average, or 10% of the gap (32% at worst), and mostly too high, where guessing mid-gap is 26% off. Any that it didn't find in the gap (6) count as at its edge. That passed our mark. The tests of the method as it's run here weren't blind: the calculation, and our rules for which values count, were refined after results on those cases had been seen, though nothing was fitted to them."}, "values": {"stable_charges": null, "transition_levels": null}}, "DD-RSH-CAM": {"method": {"name": "DD-RSH-CAM supercell at one k-point, with the atoms relaxed from where r²SCAN left them after a search in PBEsol, and corrected for its size", "program": "Our DFT code, after the semilocal runs in VASP 6.6.1, with our own scripts for the search, the relaxations and the size correction", "known_error": "As it's run here, against 31 measured levels of 4d and 5d metals on a site (21 in Si or Ge), this method was 0.17 eV off on average, or 13% of the gap (32% at worst), and mostly too high, where guessing mid-gap is 25% off. Any that it didn't find in the gap (6) count as at its edge. That passed our mark. It gave no value for 2 more. The tests of the method as it's run here weren't blind: the calculation, and our rules for which values count, were refined after results on those cases had been seen, though nothing was fitted to them."}, "values": {"stable_charges": null, "transition_levels": null}}}, "explaining_quantities": {"about": "These are for the first supercell, and the charges that came out stable, except those whose energy is only an estimate. Each functional relaxes from the last one's structure, and stops once it's predicted to gain under 8 meV more (16 in r²SCAN, after its first step), so distances may be a few hundredths of an Å off its own minimum, or still the last one's. One k-point can split bonds that should be equal, by as much as 6% for a soft centre in a narrow gap, and so a splitting of that size doesn't show a real distortion. A guest's move off its site may be false too. Orbitals are Kohn–Sham ones at the supercell's one k-point, which misses the band edges, and count from that functional's own valence-band top with no correction for the cell's charge, so they aren't transition levels. The nearest atoms needn't all be bonded.", "host_band_edges_on_r²SCAN's_structure_with_the_mean_potentials_aligned": {"r²SCAN": {"valence_band_top_eV": 0.0, "conduction_band_bottom_eV": 8.04}, "HSE06": {"valence_band_top_eV": -1.04, "conduction_band_bottom_eV": 8.41}}, "r²SCAN": {"moments_and_shares": "within VASP's atomic spheres", "nearest_atoms_of_the_replaced_atom_Å": {"F": [2.35, 2.35, 2.35, 2.35, 2.35, 2.35, 2.35, 2.35]}, "by_charge": {"+3": {"is_settled": false, "nearest_atoms_Å": {"F": [2.0, 2.0, 2.0, 2.0, 2.02, 2.02, 2.03, 2.03]}, "guest_off_its_site_Å": 0.03, "largest_move_of_a_host_atom_Å": 0.73, "the_cell's_moment_μB": 0, "highest_filled_orbital": {"eV": -0.21, "percent_on_the_guest": 0}, "lowest_empty_orbital": {"eV": 4.92, "percent_on_the_guest": 84}}, "+2": {"is_settled": false, "nearest_atoms_Å": {"F": [2.08, 2.08, 2.09, 2.09, 2.1, 2.1, 2.1, 2.1]}, "guest_off_its_site_Å": 0.01, "largest_move_of_a_host_atom_Å": 0.54, "the_cell's_moment_μB": 1, "moment_on_the_guest_μB": 0.79, "highest_filled_orbital": {"eV": 4.87, "percent_on_the_guest": 86}, "lowest_empty_orbital": {"eV": 6.24, "percent_on_the_guest": 85}}, "+1": {"is_settled": false, "nearest_atoms_Å": {"F": [2.22, 2.22, 2.22, 2.22, 2.22, 2.22, 2.22, 2.22]}, "guest_off_its_site_Å": 0.0, "largest_move_of_a_host_atom_Å": 0.14, "the_cell's_moment_μB": 2, "moment_on_the_guest_μB": 1.53, "highest_filled_orbital": {"eV": 5.19, "percent_on_the_guest": 89}, "lowest_empty_orbital": {"eV": 7.89, "percent_on_the_guest": 88}}, "-1": {"is_settled": false, "nearest_atoms_Å": {"F": [2.06, 2.11, 2.12, 2.28, 2.67, 2.78, 3.19], "Ca": [3.22]}, "guest_off_its_site_Å": 0.68, "largest_move_of_a_host_atom_Å": 1.89, "the_cell's_moment_μB": 2, "moment_on_the_guest_μB": 1.31, "highest_filled_orbital": {"eV": 5.84, "percent_on_the_guest": 88}, "lowest_empty_orbital": {"eV": 7.49, "percent_on_the_guest": 84}}, "-2": {"is_settled": false, "nearest_atoms_Å": {"F": [2.09, 2.15, 2.21, 2.31, 3.16, 3.24], "Ca": [3.07, 3.09]}, "guest_off_its_site_Å": 0.91, "largest_move_of_a_host_atom_Å": 1.97, "the_cell's_moment_μB": 3, "moment_on_the_guest_μB": 1.79, "highest_filled_orbital": {"eV": 6.48, "percent_on_the_guest": 84}, "lowest_empty_orbital": {"eV": 7.84, "percent_on_the_guest": 58}}, "-3": {"is_settled": false, "nearest_atoms_Å": {"F": [2.24, 2.27, 2.27, 2.27, 2.9, 2.91], "Ca": [3.23, 3.46]}, "guest_off_its_site_Å": 0.47, "largest_move_of_a_host_atom_Å": 2.13, "the_cell's_moment_μB": 2, "moment_on_the_guest_μB": 1.2, "highest_filled_orbital": {"eV": 6.77, "percent_on_the_guest": 64}, "lowest_empty_orbital": {"eV": 7.79, "percent_on_the_guest": 60}}}}, "HSE06": {"moments_and_shares": "Hirshfeld's and Voronoi's, in our DFT code", "nearest_atoms_of_the_replaced_atom_Å": {"F": [2.35, 2.35, 2.35, 2.35, 2.35, 2.35, 2.35, 2.35]}, "by_charge": {"+3": {"is_settled": false, "nearest_atoms_Å": {"F": [1.99, 1.99, 1.99, 2.0, 2.01, 2.01, 2.02, 2.02]}, "guest_off_its_site_Å": 0.03, "largest_move_of_a_host_atom_Å": 0.74, "the_cell's_moment_μB": 0, "highest_filled_orbital": {"eV": -0.21, "percent_on_the_guest": 0}, "lowest_empty_orbital": {"eV": 6.72, "percent_on_the_guest": 66}}, "+2": {"is_settled": false, "nearest_atoms_Å": {"F": [2.07, 2.08, 2.08, 2.08, 2.09, 2.09, 2.1, 2.1]}, "guest_off_its_site_Å": 0.01, "largest_move_of_a_host_atom_Å": 0.53, "the_cell's_moment_μB": 1, "moment_on_the_guest_μB": 0.8, "highest_filled_orbital": {"eV": 5.41, "percent_on_the_guest": 69}, "lowest_empty_orbital": {"eV": 8.18, "percent_on_the_guest": 65}}, "+1": {"is_settled": false, "nearest_atoms_Å": {"F": [2.2, 2.2, 2.2, 2.2, 2.2, 2.2, 2.2, 2.2]}, "guest_off_its_site_Å": 0.0, "largest_move_of_a_host_atom_Å": 0.15, "the_cell's_moment_μB": 2, "moment_on_the_guest_μB": 1.63, "highest_filled_orbital": {"eV": 5.85, "percent_on_the_guest": 72}, "lowest_empty_orbital": {"eV": 9.75, "percent_on_the_guest": 64}}, "-1": {"is_settled": false, "nearest_atoms_Å": {"F": [2.05, 2.1, 2.13, 2.29, 2.61, 2.78, 3.22, 3.22]}, "guest_off_its_site_Å": 0.66, "largest_move_of_a_host_atom_Å": 1.89, "the_cell's_moment_μB": 2, "moment_on_the_guest_μB": 1.61, "highest_filled_orbital": {"eV": 6.51, "percent_on_the_guest": 45}, "lowest_empty_orbital": {"eV": 9.12, "percent_on_the_guest": 47}}, "-2": {"is_settled": false, "nearest_atoms_Å": {"F": [2.08, 2.14, 2.22, 2.31, 3.17, 3.25], "Ca": [3.08, 3.11]}, "guest_off_its_site_Å": 0.91, "largest_move_of_a_host_atom_Å": 1.97, "the_cell's_moment_μB": 3, "moment_on_the_guest_μB": 2.26, "highest_filled_orbital": {"eV": 7.08, "percent_on_the_guest": 65}, "lowest_empty_orbital": {"eV": 9.35, "percent_on_the_guest": 39}}, "-3": {"is_settled": false, "nearest_atoms_Å": {"F": [2.25, 2.28, 2.28, 2.28, 2.92, 2.93], "Ca": [3.22, 3.46]}, "guest_off_its_site_Å": 0.49, "largest_move_of_a_host_atom_Å": 2.13, "the_cell's_moment_μB": 2, "moment_on_the_guest_μB": 1.56, "highest_filled_orbital": {"eV": 7.58, "percent_on_the_guest": 45}, "lowest_empty_orbital": {"eV": 9.21, "percent_on_the_guest": 39}}}}, "DD-RSH-CAM": {"moments_and_shares": "Hirshfeld's and Voronoi's, in our DFT code", "nearest_atoms_of_the_replaced_atom_Å": {"F": [2.35, 2.35, 2.35, 2.35, 2.35, 2.35, 2.35, 2.35]}, "by_charge": {"+3": {"is_settled": false, "nearest_atoms_Å": {"F": [1.97, 1.97, 1.97, 1.97, 1.99, 1.99, 1.99, 1.99]}, "guest_off_its_site_Å": 0.04, "largest_move_of_a_host_atom_Å": 0.78, "the_cell's_moment_μB": 0, "highest_filled_orbital": {"eV": -0.21, "percent_on_the_guest": 0}, "lowest_empty_orbital": {"eV": 11.1, "percent_on_the_guest": 66}}, "+2": {"is_settled": false, "nearest_atoms_Å": {"F": [2.05, 2.06, 2.06, 2.06, 2.07, 2.07, 2.08, 2.08]}, "guest_off_its_site_Å": 0.01, "largest_move_of_a_host_atom_Å": 0.57, "the_cell's_moment_μB": 1, "moment_on_the_guest_μB": 0.81, "highest_filled_orbital": {"eV": 6.32, "percent_on_the_guest": 70}, "lowest_empty_orbital": {"eV": 12.86, "percent_on_the_guest": 64}}, "+1": {"is_settled": false, "nearest_atoms_Å": {"F": [2.19, 2.19, 2.19, 2.19, 2.19, 2.19, 2.19, 2.19]}, "guest_off_its_site_Å": 0.0, "largest_move_of_a_host_atom_Å": 0.17, "the_cell's_moment_μB": 2, "moment_on_the_guest_μB": 1.65, "highest_filled_orbital": {"eV": 6.7, "percent_on_the_guest": 74}, "lowest_empty_orbital": {"eV": 13.77, "percent_on_the_guest": 2}}, "-1": {"is_settled": false, "nearest_atoms_Å": {"F": [2.04, 2.1, 2.12, 2.26, 2.64, 2.8, 3.25, 3.26]}, "guest_off_its_site_Å": 0.65, "largest_move_of_a_host_atom_Å": 1.89, "the_cell's_moment_μB": 2, "moment_on_the_guest_μB": 1.7, "highest_filled_orbital": {"eV": 8.41, "percent_on_the_guest": 43}, "lowest_empty_orbital": {"eV": 13.34, "percent_on_the_guest": 39}}, "-2": {"is_settled": false, "nearest_atoms_Å": {"F": [2.08, 2.14, 2.2, 2.3, 3.24, 3.3], "Ca": [3.1, 3.16]}, "guest_off_its_site_Å": 0.91, "largest_move_of_a_host_atom_Å": 1.98, "the_cell's_moment_μB": 3, "moment_on_the_guest_μB": 2.36, "highest_filled_orbital": {"eV": 8.8, "percent_on_the_guest": 38}, "lowest_empty_orbital": {"eV": 13.53, "percent_on_the_guest": 32}}, "-3": {"is_settled": false, "nearest_atoms_Å": {"F": [2.23, 2.23, 2.31, 2.82, 2.99, 3.27], "Ca": [3.46, 3.52]}, "guest_off_its_site_Å": 0.32, "largest_move_of_a_host_atom_Å": 1.8, "the_cell's_moment_μB": 4, "moment_on_the_guest_μB": 2.87, "highest_filled_orbital": {"percent_on_the_guest": 38}, "lowest_empty_orbital": {"eV": 13.03, "percent_on_the_guest": 27}}, "-5": {"is_settled": false, "nearest_atoms_Å": {"F": [2.25, 2.41, 2.43, 3.2], "Ca": [3.4, 3.48, 3.51, 3.67]}, "guest_off_its_site_Å": 0.37, "largest_move_of_a_host_atom_Å": 2.05, "the_cell's_moment_μB": 4, "moment_on_the_guest_μB": 2.8, "highest_filled_orbital": {"eV": 9.69, "percent_on_the_guest": 32}, "lowest_empty_orbital": {"eV": 13.04, "percent_on_the_guest": 23}}}}}, "structure": {"host": {"relaxed_in": "r²SCAN", "relaxed_by": "our DFT code", "cell": {"a": 5.438}, "sites": [["Ca", "4a", 0, 0, 0], ["F", "8c", 0.25, 0.25, 0.25]], "starting_structure": "a measured one from the Crystallography Open Database"}, "defect_in_r²SCAN": {"supercell_vectors_Å": [[-2.719, 5.438, 8.157], [8.157, 5.438, 2.719], [-8.157, 5.438, -2.719]], "the_16_nearest_atoms_from_the_guest_by_charge_Å": {"+3, not settled": [["F", -0.71, -1.38, -1.25], ["F", 0.72, -1.39, 1.25], ["F", -0.82, 1.38, 1.19], ["F", 0.81, 1.39, -1.19], ["F", -1.58, -0.88, 0.91], ["F", 1.58, -0.86, -0.91], ["F", 1.5, 0.89, 1.04], ["F", -1.5, 0.88, -1.04], ["Ca", -2.78, 2.76, 0.01], ["Ca", 2.78, 2.76, -0.01], ["Ca", -2.85, -0.06, 2.73], ["Ca", -2.76, -2.83, 0.04], ["Ca", 2.76, -2.83, -0.04], ["Ca", 2.85, -0.06, -2.74], ["Ca", 2.8, -0.02, 2.83], ["Ca", -2.8, -0.02, -2.83]], "+2, not settled": [["F", 1.5, -0.92, -1.11], ["F", -1.48, -0.95, 1.11], ["F", -1.46, 0.94, -1.15], ["F", 1.45, 0.96, 1.16], ["F", -0.92, -1.5, -1.13], ["F", 0.95, -1.49, 1.13], ["F", 0.95, 1.51, -1.11], ["F", -0.98, 1.49, 1.11], ["Ca", 2.71, -2.75, -0.02], ["Ca", -2.71, -2.76, 0.0], ["Ca", -2.74, 2.74, 0.01], ["Ca", 2.74, 2.74, -0.02], ["Ca", 0.01, 2.79, 2.76], ["Ca", -2.81, -0.02, 2.74], ["Ca", 0.0, 2.79, -2.77], ["Ca", 2.82, -0.03, -2.76]], "+1, not settled": [["F", 1.28, 1.28, 1.28], ["F", -1.28, 1.28, -1.28], ["F", -1.28, 1.28, 1.28], ["F", -1.28, -1.28, 1.28], ["F", 1.28, -1.28, -1.28], ["F", 1.28, 1.28, -1.28], ["F", 1.28, -1.28, 1.28], ["F", -1.28, -1.28, -1.28], ["Ca", 2.73, 0.0, 2.73], ["Ca", -2.73, 0.0, 2.72], ["Ca", 2.73, 2.73, -0.01], ["Ca", 0.01, 2.73, 2.73], ["Ca", 2.73, 0.0, -2.73], ["Ca", -0.01, 2.73, -2.73], ["Ca", -2.73, 0.0, -2.73], ["Ca", -2.73, 2.73, 0.01]], "-1, not settled": [["F", 0.51, 1.99, 0.12], ["F", -0.71, -1.66, 1.08], ["F", -0.82, 1.04, -1.66], ["F", -0.69, -1.6, -1.48], ["F", 1.88, -1.5, 1.15], ["F", 1.98, 1.04, -1.65], ["F", 2.07, -1.75, -1.67], ["Ca", -2.09, 2.44, -0.15], ["F", 2.41, 1.41, 1.6], ["Ca", -2.12, -0.24, 2.5], ["Ca", 0.64, 2.43, 2.46], ["Ca", -2.2, -0.3, -2.92], ["Ca", -2.15, -3.03, -0.22], ["Ca", 0.62, 2.44, -2.9], ["F", -3.53, 1.12, 1.21], ["Ca", 0.62, -2.97, 2.52]], "-2, not settled": [["F", 0.81, 1.93, 0.0], ["F", -0.48, -1.8, 1.06], ["F", -0.6, 1.07, -1.83], ["F", -0.55, -1.63, -1.55], ["Ca", -1.9, 2.39, -0.23], ["Ca", -1.89, -0.27, 2.43], ["F", 2.31, -1.77, 1.23], ["F", 2.38, 1.14, -1.87], ["F", 2.3, -1.77, -1.72], ["Ca", 0.82, 2.31, 2.35], ["F", 2.72, 1.43, 1.59], ["Ca", -1.98, -0.34, -2.97], ["Ca", -1.94, -3.07, -0.29], ["F", -3.39, 1.07, 1.16], ["F", -3.31, 1.04, -1.61], ["F", -3.26, -1.72, 1.12]], "-3, not settled": [["F", -0.94, 1.61, -1.25], ["F", 1.64, -0.94, -1.26], ["F", 1.65, -0.95, 1.25], ["F", -0.95, 1.63, 1.27], ["F", 1.79, 1.8, -1.4], ["F", 1.76, 1.81, 1.43], ["Ca", -2.3, -2.28, -0.01], ["Ca", 0.12, -2.29, 2.59], ["Ca", -2.31, 0.12, -2.59], ["Ca", -2.32, 0.14, 2.62], ["Ca", 0.14, -2.32, -2.66], ["Ca", -2.39, 3.02, 0.0], ["Ca", 3.07, -2.38, -0.02], ["Ca", 3.0, 0.33, 2.69], ["Ca", 3.02, 0.33, -2.7], ["F", -2.23, -2.24, -2.56]]}}}, "notes": {"on all the methods": ["Charges from +3 to −5 were calculated, in a supercell of 60 atoms whose images lie 10.2 Å apart. There, at one mean-value k-point, away from Γ, VASP relaxed 44 defect structures with PBEsol, and then, with r²SCAN, the best at each charge that the defect held. A relaxation stops, often at its first step in the second functional, once it is predicted to gain under 4 meV more in the first or 8 meV in the second (16 after its first step), and that gain is counted. One that runs out of steps may have up to 50 meV left. The size correction (after Kumagai and Oba) uses a static permittivity of 7.2.", "Only the nearest neighbours are listed, so longer bonds may be left out.", "Every value leaves out spin–orbit coupling, which in r²SCAN hardly changes the host's gap. It is strong in the 5d shell of Ta, so any level or spin that involves that shell is less sure.", "The host was relaxed with its symmetry kept. On a coarser k-mesh that both codes took, VASP's gap with the supercell's PAW files differs from our DFT code's in HSE06 by −0.006 eV (−0.1%), and in DD-RSH-CAM by −0.030 eV (−0.2%).", "DD-RSH-CAM's share of exact exchange comes from the electronic permittivity in r²SCAN, and wasn't made self-consistent. Fitted to the screening in the random-phase approximation on r²SCAN's bands, its inverse range is 1.51 Å⁻¹.", "The search can miss a lower structure. In the quickest 59 settled defects of a random sample, twelve further random starting structures at each charge that they held lowered the least energy at some Fermi level by over 0.1 eV in 8, in r²SCAN's first supercell, and by up to 1.3 eV (26% of that gap). This record's search had no such random structures.", "To scale any error here, 0.1 eV is 1.1% of this crystal's gap in HSE06. The tests and other runs of ours that the methods' notes cite mostly used earlier builds of the programs."], "on r²SCAN": ["The band edges are HSE06's, by our DFT code, 9.4 eV apart, with the top placed by VASP. Aligned by the mean electrostatic potential, HSE06's valence-band top lies 1.04 eV below r²SCAN's, and its conduction-band bottom 0.37 eV above r²SCAN's, whose gap is 8.04 eV with the supercell's settings. Unless it is said below, a deep level stays put while those edges move, so its depth changes by that edge's shift.", "The defect's levels aren't settled, since at a charge of 0 a run didn't finish or didn't settle.", "The study goes on without counting those runs of the defect, so none of the numbers below is settled.", "At a charge of +3, it has 8 F at 2.00 to 2.03 Å, where Ca had 8 F at 2.35 Å, and 8 F atoms have moved 0.6 to 0.7 Å off their sites. At a charge of +2, with one unpaired electron and 93% of the atoms' spin on one Ta, it has 8 F at 2.09 Å, where Ca had 8 F at 2.35 Å. At a charge of +1, with two unpaired electrons and 94% of the atoms' spin on one Ta, it has 8 F at 2.22 Å, where Ca had 8 F at 2.35 Å. At a charge of −1, with two unpaired electrons and 90% of the atoms' spin on one Ta, it has 4 F at 2.06 to 2.28 Å, where Ca had 8 F at 2.35 Å (of which 4 F are now 2.67 to 3.22 Å away), and lies 0.7 Å off the site, and one F atom has moved 1.9 Å off its site. At a charge of −2, with three unpaired electrons and 88% of the atoms' spin on one Ta, it has 4 F at 2.09 to 2.31 Å, where Ca had 8 F at 2.35 Å (of which 4 F are now 3.16 to 3.46 Å away), and lies 0.9 Å off the site, and one F atom has moved 2.0 Å off its site.", "Where the energy is below zero, the defect would form until it had moved the Fermi level.", "At a charge of +3 the defect can capture an electron from the conduction-band bottom, which frees 4.73 eV. Its luminescence isn't settled, since its levels aren't, so these numbers are only for information. The atoms then move, by 3.3 amu^½ Å in mass-weighted distance, and give 1.59 eV to phonons, so the emission peaks at 3.14 eV. Of that relaxation, 0.56 eV is the correction for the cell's size, mostly for the ions' polarisation beyond it. The motion and its forces are only those within the cell. By the forces that set off that motion, the phonons' mean energy is 61 meV, and so the Huang–Rhys factor is 26. That makes the band 0.74 eV wide at half its height in the cold, and 0.81 eV at 300 K. The two states' parabolas cross 1.6 eV up, which is the classical barrier to capture without light. Any error in HSE06's gap passes into these energies.", "At a charge of 0 and −5 at least one starting structure didn't settle, or moved atoms too far out for this cell, and is left out. Where Ta has a partly filled d or f shell, its levels are less sure, since r²SCAN misplaces such a shell.", "The chemical potentials rest on energies at 0 K in r²SCAN, by our DFT code, of the elements, the host and any competing phases, each relaxed within its symmetry and searched for lower magnetic states in small cells. Those phases were picked from lists of known and predicted crystals by earlier calculations and learned potentials' estimates, so one may have been missed. Unmeasured cells that seem to be only the host with a little of the guest weren't counted.", "The potentials depend on a compound of which our lists have no measured structure. If it isn't really so stable, the defect would usually cost less."], "on HSE06": ["The defect's levels aren't settled, since at a charge of 0 a run didn't finish or didn't settle. The study goes on without counting those runs of the defect, so none of the numbers below is settled.", "Our DFT code then relaxed the perfect cell and 13 of the defect's structures in HSE06, on the same lattice. The perfect cell's atoms hardly moved. The valence-band top is the perfect cell's highest level, moved by HSE06's step from its k-point to the true top, and the gap of 9.4 eV is HSE06's by our DFT code.", "At each structure's end our DFT code searched for a lower electronic state, with the net spin free. The atoms were held in that search, so it can miss a state that is lower only once they have moved. For the states that count it found none more than 0.03 eV lower.", "At a charge of −3 the defect was also relaxed from the structure and spin that it has in DD-RSH-CAM, which gave no clearly lower state that it holds tightly.", "At a charge of +3, it has 8 F at 1.99 to 2.02 Å, where Ca had 8 F at 2.35 Å, and 8 F atoms have moved 0.6 to 0.7 Å off their sites. At a charge of +2, with one unpaired electron and 81% of the atoms' spin on one Ta, it has 8 F at 2.09 Å, where Ca had 8 F at 2.35 Å. At a charge of +1, with two unpaired electrons and 82% of the atoms' spin on one Ta, it has 8 F at 2.20 Å, where Ca had 8 F at 2.35 Å. At a charge of −1, with two unpaired electrons and 80% of the atoms' spin on one Ta, it has 4 F at 2.05 to 2.29 Å, where Ca had 8 F at 2.35 Å (of which 4 F are now 2.61 to 3.22 Å away), and lies 0.7 Å off the site, and one F atom has moved 1.9 Å off its site. At a charge of −2, with three unpaired electrons and 75% of the atoms' spin on one Ta, it has 4 F at 2.08 to 2.31 Å, where Ca had 8 F at 2.35 Å (of which 4 F are now 3.17 to 3.46 Å away), and lies 0.9 Å off the site, and one F atom has moved 2.0 Å off its site.", "The defect's own relaxation in HSE06 gained 0.02 eV at +3, 0.02 eV at +2, 0.01 eV at +1, 0.02 eV at 0, 0.03 eV at −1, 0.01 eV at −2, 0.02 eV at −3, 0.02 eV at −4 and 0.06 eV at −5.", "Its luminescence isn't settled, since its levels aren't, so these numbers are only for information. The atoms then move, by 3.2 amu^½ Å in mass-weighted distance, and give 1.70 eV to phonons, so the emission peaks at 3.11 eV. Of that relaxation, 0.79 eV is the correction for the cell's size, mostly for the ions' polarisation beyond it. The motion and its forces are only those within the cell. By the forces that set off that motion, the phonons' mean energy is 60 meV, and so the Huang–Rhys factor is 28. That makes the band 0.75 eV wide at half its height in the cold, and 0.83 eV at 300 K. The two states' parabolas cross 1.4 eV up, which is the classical barrier to capture without light. Any error in HSE06's gap passes into these energies.", "At a charge of 0 and −5 at least one starting structure didn't settle, or moved atoms too far out for this cell, and is left out. Where Ta has a partly filled d or f shell, its levels are less sure, since its starting structures and spins come from semilocal functionals, and a hybrid too can misplace such a shell."], "on DD-RSH-CAM": ["The defect's levels aren't settled, since at a charge of 0 a run didn't finish or didn't settle. The study goes on without counting those runs of the defect, so none of the numbers below is settled.", "Our DFT code then relaxed the perfect cell and twelve of the defect's structures in DD-RSH-CAM, on the same lattice. The perfect cell's atoms hardly moved. The valence-band top is the perfect cell's highest level, moved by DD-RSH-CAM's step from its k-point to the true top, and the gap of 13.3 eV is DD-RSH-CAM's by our DFT code. DD-RSH-CAM's share of exact exchange falls from 100% at short range to 46% at long range, which is the inverse of the crystal's electronic permittivity, and is half way between at 0.3 Å.", "At each structure's end our DFT code searched for a lower electronic state, with the net spin free. The atoms were held in that search, so it can miss a state that is lower only once they have moved. For the states that count it found none more than 0.03 eV lower.", "It takes more than one electron at once, but there the charge −4 lies 0.04 eV higher, so near that a negative U isn't shown.", "That puts (+3/+2) 4.73 eV, (+2/+1) 4.00 eV, (+1/−1) 1.12 eV, (−1/−2) 0.81 eV and (−2/−3) 0.66 eV below HSE06's conduction-band bottom.", "At a charge of +3, it has 8 F at 1.97 to 1.99 Å, where Ca had 8 F at 2.35 Å, and 8 F atoms have moved 0.6 to 0.8 Å off their sites. At a charge of +2, with one unpaired electron and 81% of the atoms' spin on one Ta, it has 8 F at 2.07 Å, where Ca had 8 F at 2.35 Å. At a charge of +1, with two unpaired electrons and 83% of the atoms' spin on one Ta, it has 8 F at 2.19 Å, where Ca had 8 F at 2.35 Å. At a charge of −1, with two unpaired electrons and 83% of the atoms' spin on one Ta, it has 4 F at 2.04 to 2.26 Å, where Ca had 8 F at 2.35 Å (of which 4 F are now 2.64 to 3.26 Å away), and lies 0.6 Å off the site, and one F atom has moved 1.9 Å off its site. At a charge of −2, with three unpaired electrons and 78% of the atoms' spin on one Ta, it has 4 F at 2.08 to 2.30 Å, where Ca had 8 F at 2.35 Å (of which 4 F are now 3.24 to 3.47 Å away), and lies 0.9 Å off the site, and one F atom has moved 2.0 Å off its site.", "The defect's own relaxation in DD-RSH-CAM gained 0.13 eV at +3, 0.07 eV at +2, 0.04 eV at +1, 0.03 eV at 0, 0.05 eV at −1, 0.05 eV at −2, 0.08 eV at −3, 0.07 eV at −4 and 0.15 eV at −5.", "Its luminescence isn't settled, since its levels aren't, so these numbers are only for information. The atoms then move, by 3.1 amu^½ Å in mass-weighted distance, and give 1.82 eV to phonons, so the emission peaks at 5.61 eV. Of that relaxation, 0.79 eV is the correction for the cell's size, mostly for the ions' polarisation beyond it. The motion and its forces are only those within the cell. By the forces that set off that motion, the phonons' mean energy is 63 meV, and so the Huang–Rhys factor is 29. That makes the band 0.80 eV wide at half its height in the cold, and 0.87 eV at 300 K. The two states' parabolas cross 4.3 eV up, which is the classical barrier to capture without light. Any error in DD-RSH-CAM's gap passes into these energies.", "At a charge of 0 and −5 at least one starting structure didn't settle, or moved atoms too far out for this cell, and is left out. Where Ta has a partly filled d or f shell, its levels are less sure, since its starting structures and spins come from semilocal functionals, and a hybrid too can misplace such a shell. At a charge of −5 the correction for the cell's size is 5.6 eV. It takes the charge as a point, and hasn't been tested here at so high a charge, so what rests on that state is less sure than usual."]}, "run_times": ["HSE06 single point, with a search for lower states, in our DFT code, 2 runs (60 atoms): 194 to 218 s each on 8 vCPUs (AMD EPYC, Intel Xeon).", "HSE06 relaxation, with a search for lower states, in our DFT code, 14 runs (60 atoms): 82 to 2,760 s each on 8 vCPUs (AMD EPYC, Intel Xeon).", "HSE06 band edges of the host in our DFT code (3 atoms): 7 s on 16 vCPUs (AMD EPYC).", "DD-RSH-CAM single point, with a search for lower states, in our DFT code, 2 runs (60 atoms): 149 to 270 s each on 8 vCPUs (AMD EPYC).", "DD-RSH-CAM relaxation, with a search for lower states, in our DFT code, 14 runs (60 atoms): 139 to 4,858 s each on 8 vCPUs (AMD EPYC, Intel Xeon).", "DD-RSH-CAM band edges of the host in our DFT code (3 atoms): 8 s on 16 vCPUs (AMD EPYC)."]}